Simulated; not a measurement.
{"formula": "Mg6Ag5Au", "space_group": "Cmmm", "property": "Bader charges", "method": {"name": "r²SCAN, with Bader's analysis of the density", "program": "our DFT code", "known_error": "In our tests on over 100 crystals, our DFT code's and VASP's mean charges of an element differed by 0.01 e in the median, and by about 0.3 e at most, in perchlorates, where our DFT code's match a calculation with all the electrons."}, "notes": ["Sites are numbered by element in the order of the structure's list, and are given only where an element's atoms differ by 0.05 e or more.", "A Bader charge is not an oxidation state: in a salt it's usually smaller, and in an alloy it also counts how the atoms share the space.", "Our own script averages the atoms' charges, and gives any maximum of the density on a bond between two like atoms of a non-metal or metalloid to those atoms.", "Electrons between the atoms, as in an electride, count as an atom's unless the density has a maximum there.", "The values leave out spin–orbit coupling."], "values": {"mean_charges_e": {"Mg": 1.56, "Ag": -1.45, "Au": -2.15}, "charges_of_unlike_sites_e": {"Ag1": -1.39, "Ag2": -1.53, "Ag3": -1.39}, "mean_basin_volumes_Å3": {"Mg": 6.2, "Ag": 28.9, "Au": 33.5}}, "structure": {"cell": {"a": 4.691, "b": 14.084, "c": 6.508}, "sites": [["Mg", "4k", 0, 0, 0.2555], ["Mg", "8n", 0, 0.3358, 0.251], ["Ag", "2b", 0.5, 0, 0], ["Ag", "4i", 0, 0.1666, 0], ["Ag", "4j", 0, 0.1711, 0.5], ["Au", "2c", 0.5, 0, 0.5]], "relaxed_in": "r²SCAN", "starting_structure": "a calculated one from the Alexandria database"}, "ground_state": {"method": "r²SCAN", "program": "our DFT code", "energy_above_hull_meV_per_atom": 0, "magnetic_order": "none"}, "run_times": {"this_property": ["Our DFT code, r²SCAN single point with Bader charges (12 atoms, 432 k-points): 14 s on 16 vCPUs (AMD EPYC)."]}}